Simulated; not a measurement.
{"formula": "PaHfSe4", "space_group": "C2/m", "property": "magnetic ground state among collinear orders", "method": {"name": "r²SCAN+rVV10", "program": "dft", "known_error": "On compounds of Ce, Yb and the actinides in our tests, it told rightly whether a magnet has a net moment or is an antiferromagnet in 29 of 41, and gave moments to 30 of 43 that have no magnetic order. Its competing phases and elements may have used any of our builds. Put on one zero, their energies agreed within 0.13 meV per atom in nine of ten, but about one magnetic run in fifty ended in another state."}, "notes": ["The moments are spins alone, and a site's is that within a sphere whose radius is about 0.4 of its atom's shortest bond.", "The values with spin–orbit coupling rest on a further run, with no atom moved and the spins started along c. All the others leave it out.", "Few compounds of Pa have been made, so a missing competing phase is likelier than usual.", "A partly filled 5f shell has several states in r²SCAN, and a calculation can end in one that is up to 0.1 eV per atom above the lowest, with another gap and another ranking of the magnetic orders.", "The moments on protactinium are the spins alone, without the orbital moment, which opposes the spin and is usually as large or larger. The real moments on protactinium, and their order, may be quite different, or they may vanish.", "r²SCAN puts the filled 5f levels of protactinium too high and the empty ones too low, so the real gap may be much wider than r²SCAN's.", "The ground state's two gaps alone don't show whether spin–orbit coupling has inverted the bands.", "With spin–orbit coupling a gap in r²SCAN+rVV10 is usually too narrow, unless the bands are inverted, so it needn't be nearer the real one than the gap without."], "caution": "Some of these results are doubtful; see the notes after them.", "values": {"magnetic_order": "antiferromagnetic", "kind_of_order_is_decided_in_this_method": true, "net_moment_μB_per_formula_unit": 0.0, "site_moments_μB": {"Pa": [0.91, -0.91]}, "with_spin_orbit": {"sizes_of_spin_moments_μB": {"Pa": 0.8}}, "without_it_on_the_same_k_points": {"sizes_of_spin_moments_μB": {"Pa": 0.91}}, "list_of_orders": [{"order": "parallel spins", "energy_meV_per_magnetic_atom": 0}, {"order": "spins opposed in none of the Pa–Pa pairs at 3.88 Å, none at 6.92 Å and all at 7.31 Å (0.7 μB on Pa)", "energy_meV_per_magnetic_atom": 1.9}, {"order": "spins opposed in none of the Pa–Pa pairs at 3.88 Å, all at 6.92 Å and all at 7.31 Å (0.7 μB on Pa)", "energy_meV_per_magnetic_atom": 6.2}, {"order": "spins opposed in none of the Pa–Pa pairs at 3.88 Å, all at 6.92 Å and none at 7.31 Å (0.7 μB on Pa)", "energy_meV_per_magnetic_atom": 7.5}, {"order": "the ground state's order (spins opposed in all of the Pa–Pa pairs at 3.88 Å, none at 6.92 Å and half at 7.31 Å)", "energy_meV_per_magnetic_atom": 7.6}]}, "structure": {"cell": {"a": 14.139, "b": 3.963, "c": 6.921, "beta": 118.63}, "sites": [["Pa", "2a", 0, 0, 0], ["Hf", "2d", 0, 0.5, 0.5], ["Se", "4i", 0.1223, 0, 0.7713], ["Se", "4i", 0.3734, 0, 0.6872]], "relaxed_in": "r²SCAN+rVV10", "starting_structure": "a calculated one from the Alexandria database"}, "ground_state": {"method": "r²SCAN+rVV10", "program": "dft", "energy_above_hull_meV_per_atom": 80}, "notes_on_the_results": {"notes": ["By their coarse meshes of k-points, the list's energies can be several meV off.", "Spins are opposed in all of the Pa–Pa pairs at 3.96 Å. The spins form alternating (110) layers, 3.8 Å apart.", "This is the lowest state found from 12 collinear starts. The list's distances and energies, per Pa, are from rougher runs with fewer k-points, on the structure relaxed from parallel spins. With the two compared states relaxed and with the full k-points, this state lies 16.4 meV per Pa below parallel spins. The list leaves out further states, from +13.3 up.", "This order ends lower than in the list, after a relaxation that strains the crystal by up to 2.1%."]}}